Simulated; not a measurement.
{"series": "Sb on B's site in different crystals, at a charge of +1, as a scatterer of heat", "what_changes": "the host, in order of its own conductivity", "about": "These values are gathered from the members' own records, and the series may have further members that aren't given here. A pair of members is compared in the methods that have both. The methods disagree on it if two put it in opposite orders, each by more than any stated margin, and it's otherwise too close to tell if one is within that margin. Signs are counted likewise. A percentage is null where the mean size is within the margin. Agreement between methods doesn't show that they're right.", "quantities": [{"quantity": "the thermal resistivity that 1e20 defects per cm³ add at 300 K, in m K/kW", "methods_and_checks": ["Each value is from VASP's force constants in that method, our T-matrix for one defect, and phono3py's Boltzmann equation, with our own sum over the three lowest branches. HSE06 and PBEsol take part of their force constants from r²SCAN, so the three aren't independent. Scattering by free carriers is left out, and for dopants that give them the measured added resistivity is typically four times r²SCAN's. For other impurities r²SCAN's is typically off by a factor of 1.6, either way. Both missed our pass mark of 1.5. Defects nearly always lower the conductivity, so the tally of signs says little here."], "members": [{"member": "BP", "r²SCAN": 5.43, "HSE06": 5.12, "PBEsol": 5.31}, {"member": "cubic BN", "r²SCAN": 2.7, "HSE06": 2.48, "PBEsol": 2.71}, {"member": "BAs", "note": "It's rough in HSE06, for a reason that its own record gives.", "r²SCAN": 9.2, "HSE06": 8.7, "PBEsol": 8.64}], "agreement": {"all methods": {"on_each_member's_sign": {"agree": 3, "disagree": 0}, "on_each_pair's_order": {"agree": 3, "disagree": 0}}, "HSE06 against r²SCAN": {"on_each_member's_sign": {"agree": 3, "disagree": 0}, "on_each_pair's_order": {"agree": 3, "disagree": 0}, "mean_difference": -0.343, "mean_absolute_difference_as_percent_of_the_mean_size": 5.9, "mean_absolute_difference_in_changes_between_members_as_percent_of_their_mean_size": 4.3}, "PBEsol against r²SCAN": {"on_each_member's_sign": {"agree": 3, "disagree": 0}, "on_each_pair's_order": {"agree": 3, "disagree": 0}, "mean_difference": -0.223, "mean_absolute_difference_as_percent_of_the_mean_size": 4.0, "mean_absolute_difference_in_changes_between_members_as_percent_of_their_mean_size": 8.8}}}, {"quantity": "the fall in the conductivity, as a mean over directions, at 300 K with 1e20 defects per cm³, in per cent", "methods_and_checks": ["Each value is from VASP's force constants in that method, our T-matrix for one defect, and phono3py's Boltzmann equation, with our own sum over the three lowest branches. HSE06 and PBEsol take part of their force constants from r²SCAN, so the three aren't independent. Scattering by free carriers is left out, and for dopants that give them the measured added resistivity is typically four times r²SCAN's. For other impurities r²SCAN's is typically off by a factor of 1.6, either way. Both missed our pass mark of 1.5. Defects nearly always lower the conductivity, so the tally of signs says little here."], "members": [{"member": "BP", "r²SCAN": 71.0, "HSE06": 72.4, "PBEsol": 71.6}, {"member": "cubic BN", "r²SCAN": 68.0, "HSE06": 68.5, "PBEsol": 69.6}, {"member": "BAs", "note": "It's rough in HSE06, for a reason that its own record gives.", "r²SCAN": 93.0, "HSE06": 93.4, "PBEsol": 91.5}], "agreement": {"margin": 1.0, "all methods": {"on_each_member's_sign": {"agree": 3, "disagree": 0}, "on_each_pair's_order": {"agree": 3, "disagree": 0}}, "HSE06 against r²SCAN": {"on_each_member's_sign": {"agree": 3, "disagree": 0}, "on_each_pair's_order": {"agree": 3, "disagree": 0}, "mean_difference": 0.767, "mean_absolute_difference_as_percent_of_the_mean_size": 1.0, "mean_absolute_difference_in_changes_between_members_as_percent_of_their_mean_size": 4.0}, "PBEsol against r²SCAN": {"on_each_member's_sign": {"agree": 3, "disagree": 0}, "on_each_pair's_order": {"agree": 3, "disagree": 0}, "mean_difference": 0.233, "mean_absolute_difference_as_percent_of_the_mean_size": 1.6, "mean_absolute_difference_in_changes_between_members_as_percent_of_their_mean_size": 12.4}}}, {"quantity": "the guest's mean stiffness against being moved alone, as a change in per cent from that of the atom that it replaces", "methods_and_checks": ["Each value is from VASP's force constants in that method, our T-matrix for one defect, and phono3py's Boltzmann equation, with our own sum over the three lowest branches. HSE06 and PBEsol take part of their force constants from r²SCAN, so the three aren't independent. Scattering by free carriers is left out, and for dopants that give them the measured added resistivity is typically four times r²SCAN's. For other impurities r²SCAN's is typically off by a factor of 1.6, either way. Both missed our pass mark of 1.5."], "members": [{"member": "BP", "r²SCAN": 10.0, "HSE06": 8.0, "PBEsol": 6.0}, {"member": "cubic BN", "r²SCAN": 42.0, "HSE06": 41.0, "PBEsol": 33.0}, {"member": "BAs", "note": "It's rough in HSE06, for a reason that its own record gives.", "r²SCAN": 6.0, "HSE06": 4.0, "PBEsol": 2.0}], "agreement": {"margin": 2.0, "all methods": {"on_each_member's_sign": {"agree": 2, "disagree": 0, "too_close_to_tell": 1}, "on_each_pair's_order": {"agree": 3, "disagree": 0}}, "HSE06 against r²SCAN": {"on_each_member's_sign": {"agree": 3, "disagree": 0}, "on_each_pair's_order": {"agree": 3, "disagree": 0}, "mean_difference": -1.67, "mean_absolute_difference_as_percent_of_the_mean_size": 8.6, "mean_absolute_difference_in_changes_between_members_as_percent_of_their_mean_size": 2.8}, "PBEsol against r²SCAN": {"on_each_member's_sign": {"agree": 2, "disagree": 0, "too_close_to_tell": 1}, "on_each_pair's_order": {"agree": 3, "disagree": 0}, "mean_difference": -5.67, "mean_absolute_difference_as_percent_of_the_mean_size": 29.3, "mean_absolute_difference_in_changes_between_members_as_percent_of_their_mean_size": 13.9}}}]}